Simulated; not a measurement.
{"formula": "YRuSn", "space_group": "P-62m", "property": "relaxed structure and formation energy", "method": {"name": "r²SCAN", "program": "dft", "known_error": "On alloys and other crystals with few anions or none in our tests, it missed measured formation enthalpies by 0.05 eV per atom and volumes by 1.5% on average. Its competing phases and elements may have used any of our builds. Put on one zero, their energies agreed within 0.13 meV per atom in nine of ten, but about one magnetic run in fifty ended in another state."}, "notes": ["A learned potential took the relaxation's first steps, and DFT finished it. No distortion of lower symmetry was looked for, except any that an order of spins or orbitals brings, so the crystal may be unstable against one.", "The values with spin–orbit coupling rest on a further run, with no atom moved. All the others leave it out.", "The hull is built from a list of measured and predicted phases of these elements, in the same method. Most of those were relaxed by a learned potential and then loosely by DFT, which in a few left the potential's cell as it was.", "In our tests the cohesive energies of 22 transition metals missed by 0.4 eV per atom on average, and a compound carries its elements' errors in proportion.", "The states at the Fermi level are averaged over about 0.1 eV.", "A label such as Ru1 counts that element's sites, in the structure's order.", "The formation energy is relative to hcp Y (ferromagnetic in r²SCAN, unlike the real metal; the moments lower that metal by about 40 meV per Y atom), hcp Ru and grey Sn.", "r²SCAN puts grey tin, the reference for Sn, about 0.1 eV per atom too far below white tin, the metal (against the real difference in Mehl et al., arXiv:2010.07168). So a metal's formation energy can be about 0.1 eV too high for each Sn atom, as our fit to measured intermetallics also finds, with a wide scatter. That changes its energy above the hull only where elemental Sn is a competing phase."], "structure": {"cell": {"a": 7.446, "c": 3.93}, "sites": [["Y", "3f", 0.4068, 0, 0], ["Ru", "1a", 0, 0, 0], ["Ru", "2d", "1/3", "2/3", 0.5], ["Sn", "3g", 0.7408, 0, 0.5]], "relaxed_in": "r²SCAN", "before_relaxation": {"source": "a calculated one from the Alexandria database", "space_group": "P-62m", "cell": {"a": 7.497, "c": 3.933}, "sites": [["Y", "3f", 0.4061, 0, 0], ["Ru", "1a", 0, 0, 0], ["Ru", "2d", "1/3", "2/3", 0.5], ["Sn", "3g", 0.74, 0, 0.5]]}}, "values": {"formation_energy_eV_per_atom": -0.551, "energy_above_hull_meV_per_atom": 72, "cohesive_energy_eV_per_atom": 5.11, "band_gap_eV": 0.0, "states_at_fermi_level_per_eV_per_atom": 0.64, "unenhanced_sommerfeld_coefficient_mJ_per_K2_per_mol_of_atoms": 1.51, "density_g_per_cm3": 8.15, "volume_Å3_per_atom": 20.96, "magnetic_order": "none", "list_of_orders": [{"order": "parallel spins (0.2 μB on Ru)", "energy_meV_per_magnetic_atom": -2.8}, {"order": "no moments", "energy_meV_per_magnetic_atom": 0}], "formation_energy_with_spin_orbit_eV_per_atom": -0.551, "band_gap_with_spin_orbit_eV": 0.0, "states_at_fermi_level_with_spin_orbit_per_eV_per_atom": 0.66, "dimensions_of_bonding": 3, "is_polar": false, "nearest_neighbours_Å": {"Ru–Sn": 2.75, "Y–Ru": 2.99}, "neighbours": {"Y": "5 Ru (4 at 2.99 and 1 at 3.03 Å) and 6 Sn (2 at 3.17 and 4 at 3.30 Å)", "Ru1": "6 Sn at 2.75 Å and 3 Y at 3.03 Å", "Ru2": "3 Sn at 2.80 Å and 6 Y at 2.99 Å", "Sn": "4 Ru (2 at 2.75 and 2 at 2.80 Å), 6 Y (2 at 3.17 and 4 at 3.30 Å) and 2 Sn at 3.34 Å"}, "shortest_distances_of_other_pairs_Å": {"Y–Y": 3.91, "Ru–Ru": 3.93}, "lowest_mixture_of_other_formulas": [{"formula": "Y2RuSn2", "space_group": "C2/m", "share_of_atoms": 0.833, "formation_energy_eV_per_atom": -0.7, "structure_is_from": "Alexandria"}, {"formula": "Ru", "share_of_atoms": 0.167}], "energy_above_that_mixture_meV_per_atom": 32}, "notes_on_the_results": {"notes": ["The crystal lies 72 meV per atom above another structure of this formula, one from Alexandria in space group P4/nmm. That structure has a formation energy of −0.623 eV per atom and 22.8 Å³ per atom, and is listed with 6 atoms in its primitive cell. On its own mesh of k-points, that structure's gap is zero in r²SCAN.", "No state is clearly lower than this one, of those found from nine collinear starts. The list's distances and energies, per magnetic atom, are from rougher runs with fewer k-points, on the structure relaxed from parallel spins. With the two compared states relaxed and with the full k-points, the lowest of them lies 1.1 meV per magnetic atom below this state, which is too little to count. The atoms that count as magnetic here are 2/3 of the Ru."]}, "run_times": {"relaxation_and_ground_state": ["The learned potential PET-MAD, first guess at the structure, which DFT may not use (9 atoms): 11 s on 4 vCPUs (AMD EPYC).", "r²SCAN single point, 11 runs (9 atoms): from 7 s (225 k-points, light settings) to 34 s (225 k-points, spin-polarised, light settings) on 4 vCPUs, summing to 3.9 min.", "r²SCAN single point, 5 runs (18 atoms, spin-polarised): from 9 s (5×5×5 k-mesh, light settings) to 54 s (162 k-points, light settings) on 16 vCPUs, summing to 2.2 min.", "r²SCAN relaxation (9 atoms, 225 k-points, 7 steps): 34 s on 4 vCPUs (Intel Xeon).", "r²SCAN single point with band energies (9 atoms, 270 k-points, bands at 128 k-points): 15 s on 16 vCPUs (Intel Xeon).", "r²SCAN single point with density of states (9 atoms, 128 k-points, 1,024-point k-mesh for the density of states): 43 s on 4 vCPUs (Intel Xeon).", "r²SCAN+SOC single point with density of states (9 atoms, 128 k-points, 1,024-point k-mesh for the density of states): 28 s on 16 vCPUs (Intel Xeon).", "Together these used 69 vCPU-minutes."]}}